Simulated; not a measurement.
{"material": "amorphous SiO₂/largely crystalline HfO₂ with an oxide layer of 50% B and 50% Sc, at 10.9×10¹⁴ cations/cm²", "family": "thinner and thicker dipole layers between amorphous silica and largely crystalline hafnia", "design": {"dopant": "Sc", "codopant": "B", "share": 50, "cations": 12}, "added_cations_1e14_per_cm2": {"B": 5.44, "Sc": 5.44}, "method": "Learned potentials made this structure. NEP89 quenched the two films, and PET-MAD relaxed them, and then, with every mass set to 25 u, melted the middle of the stack at 5000 K, held it at 3200 K for 4.5 ps, cooled it to 1400 K in 9 ps and then to 100 K, and relaxed it. r²SCAN at 500 eV (PAW, Γ point, dipole correction) then relaxed it for up to 12 steps, towards 0.12 eV/Å. Atoms tagged 0 stayed where the potentials put them, and those tagged 2 moved as one body. The undoped stacks' and crystalline oxides' values were calculated beforehand in the DFT code, with the same PAW files. A threshold shift is the vacuum step of a blank, which is the same stack with a layer of HfO₂, less this stack's. The blank's layer has as many cations as this one. What HSE06 adds to the blank is taken from a blank with eight. No cell was tested for whether bonds still join the silica to the hafnia.", "check_against_measurements": "At this dose the method failed its check. With La, Al and Y, mean shifts from the blank were 0.37 V off, where predicting no shift gives 0.29, though the three came out in the measured order. From the stack with no layer, which wasn't the check's zero, they were 0.20 V off. The measured values were interpolated or scaled from other doses, and the other elements and quantities are unchecked at this one. No measured shift was compared for B. Measured with Sc alone, in other stacks: −0.05 V for a whole film of its oxide, with fixed charge taken out (Adachi et al., ECS Transactions 11(4), 157, 2007).", "limits": "There is no silicon channel, gate metal or fixed charge, and the layer was put at the interface by hand. The potentials have no explicit long-range electrostatics. PET-MAD's energies favour large dipoles more than r²SCAN's do, so it probably exaggerates differences between layers. The slab's free faces can set its gap. The melt's height is fixed by an assumed volume for each oxide, which the added thickness mostly repeats.", "note": "This is one small glass. Its step scatters from glass to glass by 0.6 to 1.2 V, depending on the layer, so only the mean of many is a prediction. A state's shares are as the DFT code divides it among the atoms, and another division would give other shares.", "zero_of_the_shifts": "The blank only adds HfO₂ to HfO₂, which should shift nothing, yet its vacuum step lies 0.41 ± 0.05 V from that of the stack with no layer, for an unknown cause. So the zero of these shifts is unsure by about that much, and those from the blank were mostly more negative than the measured ones. This layer's mean shift is negative from the blank and positive from the stack with no layer, so the calculation doesn't show which way it moves a threshold.", "threshold_shift_of_all_cells_V": {"mean": -0.246, "standard_error": 0.081, "cells": 127, "mean_from_the_stack_with_no_layer": 0.161}, "r2SCAN": {"vacuum_step_hafnia_less_silica_eV": 0.005, "slab_gap_eV": 3.565, "highest_filled_state_shares": {"O": 0.95, "Si": 0.0, "Hf": 0.05, "B": 0.0, "Sc": 0.0}, "lowest_empty_state_shares": {"O": 0.21, "Si": 0.01, "Hf": 0.08, "B": 0.01, "Sc": 0.7}, "threshold_shift_V": -1.761, "largest_force_left_eV_per_angstrom": 0.267, "dopants": {"B": {"effective_coordination_number": 2.96, "oxygen_bond_angstrom": 1.373, "share_of_its_oxygens_on_Si": 0.07, "share_of_its_oxygens_on_Hf": 0.53}, "Sc": {"effective_coordination_number": 4.76, "oxygen_bond_angstrom": 2.078, "share_of_its_oxygens_on_Si": 0.32, "share_of_its_oxygens_on_Hf": 0.55}}, "Si_O_Si_bridges": 44, "oxygens_on_one_Si": 8, "O_O_bonds": 0}, "structure_from_the_learned_potentials": {"cell_angstrom": [10.5, 10.5, 30.0], "elements": "O Si O Si O O O O O O Si O Si O O O O Si O Si O O O Si O O Si O O O O Si Si Si O O Si O Si O O O O O O O Si Si Si O Si O Si Si O Si O O O O Si O Si Si O O O O O O Si O O Hf O O Hf Hf Hf Hf O Hf O O Hf O Hf Hf Hf Hf O Hf O O O Hf O O Hf Hf O O O O O O O O O O O Hf Hf O O O O O Hf O Hf Hf O Hf Hf O O O Hf O O O O O O O Hf O O O O O O O B Sc O O O O Sc B O B Sc B O O O Sc O O O O O O O O O O B Sc B Sc", "tags": "011100111010010010100100011001100000111000110001110100000111101111111011211212222112122221111221122112222122121211212221211211122221121111121211111111111111111111111111111111", "positions_angstrom": [[3.092, 1.121, 7.754], [9.59, 9.952, 10.547], [5.311, 6.056, 10.007], [5.397, 8.914, 13.108], [2.183, 6.984, 5.963], [3.866, 6.94, 8.004], [1.862, 2.085, 9.908], [2.363, 8.225, 11.35], [6.665, 8.883, 14.11], [9.058, 6.115, 8.672], [1.949, 9.739, 11.009], [5.565, 9.463, 7.596], [1.804, 0.98, 8.72], [0.393, 6.532, 10.804], [3.583, 2.873, 5.94], [0.832, 9.074, 6.602], [6.86, 1.126, 9.985], [8.568, 6.41, 7.162], [1.929, 9.997, 9.415], [7.041, 9.083, 8.157], [3.903, 4.361, 8.237], [2.375, 6.05, 12.767], [1.005, 6.893, 8.275], [4.42, 4.039, 6.723], [9.868, 6.897, 6.272], [5.028, 7.552, 12.295], [7.975, 2.963, 12.489], [9.535, 0.22, 5.593], [8.294, 2.97, 8.223], [5.121, 8.32, 21.035], [2.848, 0.408, 11.671], [8.001, 0.454, 6.126], [0.483, 0.132, 6.328], [3.167, 1.306, 6.149], [6.786, 10.088, 5.388], [8.024, 4.979, 6.539], [4.901, 3.388, 12.647], [7.307, 6.353, 11.918], [7.968, 5.899, 13.379], [7.524, 7.674, 7.404], [7.779, 2.079, 5.948], [0.487, 0.898, 7.775], [6.806, 8.988, 9.744], [8.408, 4.34, 13.186], [7.997, 10.326, 7.655], [5.934, 3.531, 6.93], [3.774, 6.914, 6.359], [8.222, 2.038, 9.621], [2.567, 2.012, 11.393], [4.114, 9.166, 14.114], [7.532, 3.424, 6.871], [5.145, 4.942, 12.339], [3.947, 5.738, 9.11], [5.308, 9.598, 5.999], [4.627, 8.132, 5.648], [0.841, 7.464, 6.751], [4.285, 0.281, 5.581], [8.306, 3.058, 10.883], [5.73, 10.088, 11.989], [9.726, 8.585, 9.63], [6.832, 10.214, 10.807], [4.343, 5.45, 5.895], [10.266, 7.013, 9.378], [5.72, 6.233, 11.58], [9.401, 0.889, 9.78], [4.0, 2.758, 11.435], [1.554, 2.598, 12.526], [2.758, 5.772, 10.182], [8.279, 9.927, 11.548], [1.712, 0.873, 5.517], [1.97, 6.612, 11.312], [6.37, 2.661, 12.733], [3.708, 3.111, 22.605], [3.939, 10.096, 16.039], [4.988, 1.798, 20.601], [8.908, 8.358, 24.56], [8.432, 6.458, 20.452], [10.205, 3.106, 24.188], [2.294, 8.359, 23.087], [4.957, 3.107, 24.189], [6.428, 10.107, 22.797], [4.974, 10.198, 20.56], [2.128, 8.366, 20.953], [8.957, 6.606, 22.602], [8.342, 10.206, 20.41], [8.908, 1.36, 24.559], [10.205, 6.606, 24.187], [10.206, 10.106, 24.188], [7.542, 1.357, 23.084], [3.323, 3.129, 20.418], [1.474, 5.887, 17.884], [6.562, 3.004, 20.17], [0.076, 8.203, 16.66], [8.957, 10.106, 22.602], [3.659, 8.36, 24.563], [6.841, 0.508, 17.402], [6.73, 2.281, 18.367], [3.658, 4.863, 24.564], [2.292, 4.86, 23.088], [1.712, 6.64, 19.867], [2.303, 4.923, 20.887], [0.849, 4.857, 24.61], [3.658, 1.36, 24.562], [8.908, 4.858, 24.56], [1.18, 6.609, 22.799], [0.745, 2.595, 15.073], [8.958, 3.107, 22.601], [6.102, 8.356, 24.608], [3.682, 10.185, 19.106], [6.43, 3.106, 22.799], [8.054, 0.56, 15.891], [4.956, 10.106, 24.189], [1.455, 2.573, 17.09], [7.979, 8.347, 21.006], [6.101, 1.356, 24.61], [8.229, 7.877, 16.664], [1.179, 3.107, 22.8], [1.18, 10.109, 22.8], [7.543, 4.857, 23.084], [2.97, 1.317, 16.392], [2.292, 1.358, 23.088], [5.127, 6.476, 20.406], [10.276, 6.458, 19.911], [7.542, 8.357, 23.085], [1.887, 10.072, 19.918], [0.111, 3.967, 17.588], [1.552, 10.233, 14.154], [3.708, 10.108, 22.604], [4.956, 6.606, 24.188], [6.428, 6.606, 22.797], [3.708, 6.61, 22.604], [7.665, 4.681, 20.963], [0.8, 5.76, 14.709], [0.85, 8.357, 24.612], [8.818, 0.347, 18.423], [7.663, 1.456, 21.011], [3.545, 5.492, 17.206], [2.312, 1.346, 20.915], [6.75, 6.59, 19.358], [0.85, 1.356, 24.612], [10.346, 10.432, 20.035], [6.101, 4.856, 24.61], [5.431, 1.098, 15.978], [2.612, 4.061, 16.038], [0.536, 9.352, 14.127], [4.432, 2.828, 15.991], [8.798, 1.736, 13.159], [6.956, 6.141, 14.582], [0.401, 10.051, 11.503], [0.811, 7.98, 14.035], [1.861, 4.075, 14.165], [1.32, 8.451, 17.19], [0.744, 0.884, 18.118], [0.085, 6.748, 14.142], [0.349, 1.314, 13.683], [0.225, 5.304, 17.571], [4.032, 3.275, 14.002], [1.456, 8.53, 18.552], [9.346, 6.746, 13.606], [7.976, 0.024, 14.118], [9.79, 9.867, 14.056], [3.709, 6.542, 19.007], [2.782, 3.199, 18.525], [5.066, 4.35, 17.034], [4.046, 6.673, 15.683], [2.39, 8.702, 16.346], [9.622, 6.087, 17.286], [6.582, 10.107, 19.37], [5.557, 9.231, 16.834], [5.01, 4.363, 20.357], [9.467, 7.399, 16.9], [2.826, 7.432, 14.362], [10.123, 0.452, 18.73], [6.498, 7.586, 15.858]]}, "structure_after_r2SCAN": {"cell_angstrom": [10.5, 10.5, 30.0], "elements": "O Si O Si O O O O O O Si O Si O O O O Si O Si O O O Si O O Si O O O O Si Si Si O O Si O Si O O O O O O O Si Si Si O Si O Si Si O Si O O O O Si O Si Si O O O O O O Si O O Hf O O Hf Hf Hf Hf O Hf O O Hf O Hf Hf Hf Hf O Hf O O O Hf O O Hf Hf O O O O O O O O O O O Hf Hf O O O O O Hf O Hf Hf O Hf Hf O O O Hf O O O O O O O Hf O O O O O O O B Sc O O O O Sc B O B Sc B O O O Sc O O O O O O O O O O B Sc B Sc", "tags": "011100111010010010100100011001100000111000110001110100000111101111111011211212222112122221111221122112222122121211212221211211122221121111121211111111111111111111111111111111", "positions_angstrom": [[3.092, 1.121, 7.754], [9.551, 9.965, 10.527], [5.346, 5.957, 9.933], [5.206, 8.864, 12.943], [2.183, 6.984, 5.963], [3.866, 6.94, 8.004], [1.865, 2.099, 9.873], [2.286, 8.204, 11.296], [6.431, 8.801, 13.982], [9.058, 6.115, 8.672], [1.908, 9.73, 10.988], [5.565, 9.463, 7.596], [1.804, 0.98, 8.72], [0.345, 6.498, 10.78], [3.583, 2.873, 5.94], [0.832, 9.074, 6.602], [6.828, 1.116, 9.94], [8.568, 6.41, 7.162], [1.916, 9.996, 9.398], [7.041, 9.083, 8.157], [3.903, 4.361, 8.237], [2.297, 5.948, 12.671], [1.005, 6.893, 8.275], [4.42, 4.039, 6.723], [9.868, 6.897, 6.272], [4.976, 7.543, 12.034], [7.864, 2.981, 12.476], [9.535, 0.22, 5.593], [8.294, 2.97, 8.223], [4.488, 8.297, 20.804], [2.804, 0.398, 11.654], [8.001, 0.454, 6.126], [0.483, 0.132, 6.328], [3.167, 1.306, 6.149], [6.786, 10.088, 5.388], [8.024, 4.979, 6.539], [4.812, 3.401, 12.688], [7.272, 6.295, 11.885], [7.854, 5.881, 13.391], [7.524, 7.674, 7.404], [7.779, 2.079, 5.948], [0.487, 0.898, 7.775], [6.792, 8.962, 9.728], [8.341, 4.329, 13.21], [7.997, 10.326, 7.655], [5.934, 3.531, 6.93], [3.774, 6.914, 6.359], [8.177, 2.063, 9.63], [2.553, 2.005, 11.359], [3.835, 9.03, 13.81], [7.532, 3.424, 6.871], [5.066, 4.941, 12.302], [3.947, 5.738, 9.11], [5.308, 9.598, 5.999], [4.627, 8.132, 5.648], [0.841, 7.464, 6.751], [4.285, 0.281, 5.581], [8.184, 3.114, 10.861], [5.641, 10.096, 11.902], [9.722, 8.603, 9.607], [6.774, 10.209, 10.763], [4.343, 5.45, 5.895], [10.251, 7.021, 9.365], [5.701, 6.18, 11.512], [9.368, 0.922, 9.797], [3.975, 2.743, 11.435], [1.487, 2.602, 12.416], [2.737, 5.78, 10.138], [8.224, 9.907, 11.507], [1.712, 0.873, 5.517], [1.92, 6.592, 11.256], [6.278, 2.676, 12.747], [2.97, 3.063, 22.244], [3.376, 10.158, 15.629], [4.29, 1.762, 20.256], [8.171, 8.309, 24.199], [7.747, 6.415, 20.093], [9.468, 3.058, 23.827], [1.556, 8.31, 22.726], [4.22, 3.058, 23.829], [5.691, 10.058, 22.437], [4.378, 10.152, 20.225], [1.384, 8.29, 20.632], [8.22, 6.557, 22.241], [7.692, 10.187, 20.06], [8.17, 1.311, 24.199], [9.467, 6.558, 23.827], [9.469, 10.057, 23.828], [6.805, 1.308, 22.723], [2.631, 3.083, 20.141], [0.922, 5.889, 17.567], [5.808, 2.97, 19.73], [-0.378, 8.146, 16.22], [8.22, 10.057, 22.242], [2.922, 8.311, 24.202], [6.237, 0.376, 17.009], [5.718, 2.16, 17.866], [2.921, 4.815, 24.203], [1.555, 4.811, 22.727], [1.02, 6.565, 19.565], [1.554, 4.852, 20.56], [0.112, 4.808, 24.249], [2.921, 1.312, 24.202], [8.171, 4.81, 24.2], [0.442, 6.56, 22.438], [0.463, 2.698, 14.809], [8.221, 3.059, 22.241], [5.364, 8.308, 24.247], [3.021, 10.099, 18.874], [5.693, 3.058, 22.438], [7.55, 0.588, 15.578], [4.219, 10.058, 23.828], [0.96, 2.59, 16.831], [7.34, 8.317, 20.64], [5.363, 1.308, 24.25], [7.745, 7.998, 16.593], [0.442, 3.059, 22.44], [0.442, 10.06, 22.439], [6.806, 4.808, 22.724], [2.548, 1.318, 16.322], [1.554, 1.31, 22.728], [4.486, 6.45, 20.194], [9.568, 6.408, 19.474], [6.805, 8.309, 22.724], [1.221, 10.0, 19.632], [-0.421, 3.968, 17.232], [1.505, 10.312, 14.187], [2.97, 10.06, 22.244], [4.218, 6.558, 23.827], [5.691, 6.558, 22.437], [2.971, 6.561, 22.243], [6.947, 4.626, 20.575], [0.782, 5.946, 14.619], [0.113, 8.309, 24.251], [8.139, 0.502, 18.108], [6.907, 1.423, 20.62], [3.094, 5.525, 17.056], [1.584, 1.328, 20.564], [6.043, 6.583, 19.04], [0.113, 1.308, 24.251], [9.685, 10.403, 19.641], [5.363, 4.807, 24.249], [4.898, 1.018, 15.513], [2.321, 4.049, 15.868], [0.468, 9.429, 14.058], [4.13, 2.775, 16.165], [8.677, 1.694, 13.018], [6.76, 6.11, 14.516], [0.363, 10.083, 11.482], [0.682, 8.087, 13.737], [1.77, 4.101, 13.987], [0.828, 8.375, 16.856], [0.071, 0.96, 17.753], [-0.032, 6.872, 14.067], [0.185, 1.353, 13.494], [-0.303, 5.307, 17.185], [3.893, 3.321, 14.006], [0.807, 8.538, 18.209], [9.189, 6.786, 13.653], [7.816, -0.104, 13.909], [9.741, 9.983, 14.032], [3.043, 6.565, 18.839], [2.245, 3.269, 18.23], [4.638, 4.444, 17.134], [3.887, 6.638, 15.564], [1.993, 8.517, 16.109], [9.114, 6.075, 16.803], [5.953, 10.032, 18.995], [4.998, 9.22, 16.486], [4.319, 4.321, 20.102], [8.973, 7.426, 16.579], [2.598, 7.319, 14.284], [9.465, 0.519, 18.379], [6.028, 7.514, 15.737]]}, "run_times": ["melt and quench of 2 cells with the learned potential PET-MAD, 64 runs (174 atoms): 3,039 to 5,379 s each on 4 vCPUs (AMD EPYC).", "r²SCAN relaxation, 127 runs (174 atoms): 98 to 826 s each on 16 vCPUs (AMD EPYC, Intel Xeon).", "HSE06 single point, 4 runs (174 atoms): 584 to 919 s each on 16 vCPUs (AMD EPYC, Intel Xeon)."]}